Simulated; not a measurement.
{"material": "amorphous SiO₂/largely crystalline HfO₂ with an oxide layer of 75% C and 25% La", "family": "dipole layers between amorphous silica and largely crystalline hafnia", "design": {"dopant": "La", "codopant": "C", "share": 75}, "added_cations_1e14_per_cm2": {"C": 5.44, "La": 1.81}, "method": "Learned potentials made this structure. NEP89 quenched the two films, and PET-MAD relaxed them, and then, with every mass set to 25 u, melted the middle of the stack at 5000 K, held it at 3200 K for 4.5 ps, cooled it to 1400 K in 9 ps and then to 100 K, and relaxed it. r²SCAN at 500 eV (PAW, Γ point, dipole correction) then relaxed it for up to 12 steps, towards 0.12 eV/Å. Atoms tagged 0 stayed where the potentials put them, and those tagged 2 moved as one body. The undoped stacks' and crystalline oxides' values were calculated beforehand in the DFT code, with the same PAW files. A threshold shift is the vacuum step of a blank, which is the same stack with a layer of HfO₂, less this stack's. In trials with C alone, no chain of bonds joined the silica to the hafnia in 12 of 16 cells. The shift of such a cell is that of two separate faces with the oxide between them, and not of a bonded gate stack. About half of the carbon was free CO₂.", "check_against_measurements": "This method missed its check: for six elements, differences between mean shifts were 0.32 V off, where 0.25 was allowed and predicting no change gives 0.44. That supports a large change's direction, and not its size. The other quantities are unchecked.", "limits": "There is no silicon channel, gate metal or fixed charge, and the layer was put at the interface by hand. The potentials have no explicit long-range electrostatics. PET-MAD's energies favour large dipoles more than r²SCAN's do, so it probably exaggerates differences between layers. The slab's free faces can set its gap. The melt's height is fixed by an assumed volume for each oxide, which the added thickness mostly repeats.", "note": "This is one small glass. Its step scatters from glass to glass by 0.6 to 1.2 V, depending on the layer, so only the mean of many is a prediction. A state's shares are as the DFT code divides it among the atoms, and another division would give other shares.", "zero_of_the_shifts": "The blank only adds HfO₂ to HfO₂, which should shift nothing, yet its vacuum step lies 0.26 ± 0.05 V from that of the stack with no layer, for an unknown cause. So the zero of these shifts is unsure by about that much, and those from the blank were mostly more negative than the measured ones.", "r2SCAN": {"vacuum_step_hafnia_less_silica_eV": 1.172, "slab_gap_eV": 2.397, "highest_filled_state_shares": {"O": 0.94, "Si": 0.0, "Hf": 0.05, "C": 0.0, "La": 0.0}, "lowest_empty_state_shares": {"O": 0.46, "Si": 0.06, "Hf": 0.0, "C": 0.48, "La": 0.0}, "threshold_shift_V": -2.812, "largest_force_left_eV_per_angstrom": 0.072, "dopants": {"C": {"effective_coordination_number": 2.62, "oxygen_bond_angstrom": 1.239, "share_of_its_oxygens_on_Si": 0.31, "share_of_its_oxygens_on_Hf": 0.31}, "La": {"effective_coordination_number": 4.6, "oxygen_bond_angstrom": 2.379, "share_of_its_oxygens_on_Si": 0.3, "share_of_its_oxygens_on_Hf": 0.5}}, "Si_O_Si_bridges": 44, "oxygens_on_one_Si": 8, "O_O_bonds": 0}, "HSE06_on_that_structure": {"vacuum_step_hafnia_less_silica_eV": 1.151, "slab_gap_eV": 3.519}, "structure_from_the_learned_potentials": {"cell_angstrom": [10.5, 10.5, 30.0], "elements": "O O Si O Si O Si O O O O Si O Si O O Si O O O O O O Si O O O O Si O O O Si Si Si O O Si O O Si O Si O O Si Si O O Si O Si Si O Si Si O O O O O O O O O O O Si O O Si Si O O Hf Hf O O O Hf Hf O O O O Hf Hf O Hf O Hf Hf O O O O O O O Hf Hf O O O O O O O O O Hf Hf O O O Hf Hf O O Hf O Hf O O O O Hf O Hf Hf O Hf Hf O O O O O Hf O Hf O O O C O O C O O O O O O La O C O C C La C O O O O O", "tags": "00001100111011010101000000110000100001011011001110101111010001100100101011122122111212212221211121221111211112211212122221222111222112221212122111111111111111111111111", "positions_angstrom": [[2.664, 7.051, 7.416], [5.564, 3.476, 7.888], [6.219, 0.589, 6.918], [2.446, 10.055, 8.828], [4.474, 4.121, 11.658], [6.756, 10.024, 10.077], [6.163, 3.412, 6.387], [1.375, 8.033, 5.384], [9.377, 0.083, 11.74], [6.653, 6.679, 9.969], [10.082, 8.014, 12.118], [8.824, 4.387, 7.205], [5.111, 5.62, 11.799], [6.321, 1.859, 12.376], [7.292, 1.156, 8.03], [0.62, 5.64, 11.192], [5.41, 6.345, 5.894], [4.015, 7.024, 9.794], [6.736, 7.254, 5.584], [7.58, 8.811, 12.239], [0.376, 8.959, 7.635], [8.032, 5.595, 7.885], [9.531, 3.603, 8.446], [0.558, 3.048, 8.468], [3.46, 4.846, 8.466], [6.916, 9.828, 6.183], [4.196, 1.189, 15.086], [7.334, 1.858, 13.602], [0.179, 8.973, 6.037], [4.008, 6.889, 5.2], [3.392, 2.081, 8.488], [5.607, 4.732, 5.57], [1.307, 4.168, 11.364], [7.649, 8.38, 6.375], [3.836, 6.4, 8.343], [9.908, 4.815, 6.065], [5.872, 1.86, 5.921], [9.08, 9.165, 12.717], [5.21, 6.528, 7.492], [1.152, 7.865, 9.932], [1.365, 3.353, 14.203], [7.77, 8.082, 7.986], [5.282, 6.885, 10.806], [9.223, 6.92, 9.87], [9.162, 8.438, 5.738], [3.307, 0.58, 7.865], [7.898, 6.801, 8.953], [5.214, 3.044, 12.618], [0.709, 3.489, 12.706], [0.934, 4.253, 5.959], [2.876, 4.326, 11.724], [4.21, 3.451, 8.752], [7.38, 0.959, 9.65], [5.22, 8.322, 11.544], [1.122, 9.192, 9.029], [6.289, 9.519, 11.574], [0.987, 2.714, 5.338], [4.771, 3.473, 10.229], [1.383, 4.032, 7.489], [1.86, 5.415, 5.326], [4.829, 0.07, 7.614], [1.06, 3.238, 10.017], [9.074, 0.822, 9.665], [2.594, 0.757, 6.41], [7.766, 3.491, 6.406], [9.043, 9.699, 14.19], [0.278, 0.039, 5.53], [2.464, 6.873, 5.796], [0.75, 8.624, 15.382], [0.528, 1.597, 7.719], [0.013, 7.085, 10.825], [1.073, 1.298, 6.189], [7.424, 5.522, 18.992], [10.091, 6.951, 21.107], [8.539, 5.113, 20.571], [2.469, 8.67, 24.38], [0.999, 8.673, 22.986], [10.168, 10.374, 21.123], [8.97, 8.681, 22.779], [2.471, 1.668, 24.379], [8.781, 8.66, 20.603], [4.181, 3.283, 17.024], [7.572, 6.988, 21.047], [1.324, 10.422, 24.8], [0.036, 2.813, 15.052], [2.47, 5.166, 24.377], [10.387, 3.42, 23.264], [6.022, 0.412, 17.234], [7.724, 5.172, 24.364], [3.768, 6.919, 24.749], [5.133, 6.921, 23.274], [3.595, 1.759, 20.68], [3.767, 10.419, 24.755], [10.011, 10.092, 16.684], [2.304, 9.42, 18.0], [2.292, 1.649, 18.856], [8.97, 1.671, 22.782], [0.38, 10.21, 10.168], [1.002, 5.169, 22.981], [5.131, 10.42, 23.276], [3.608, 5.109, 20.557], [2.399, 2.021, 14.006], [4.937, 10.357, 21.152], [2.319, 3.37, 20.787], [3.716, 8.674, 22.794], [7.669, 3.302, 20.601], [2.366, 7.061, 20.57], [2.371, 10.316, 20.703], [7.676, 0.117, 20.404], [6.246, 8.672, 22.98], [5.134, 3.42, 23.273], [0.857, 3.361, 19.377], [10.204, 3.367, 21.126], [6.248, 1.669, 22.987], [10.102, 5.082, 19.23], [10.389, 6.921, 23.262], [3.622, 8.683, 20.754], [9.021, 6.924, 24.732], [6.578, 10.418, 24.798], [7.723, 8.672, 24.365], [8.974, 5.173, 22.779], [6.196, 6.917, 19.511], [1.323, 3.421, 24.8], [9.019, 10.423, 24.742], [3.72, 1.667, 22.793], [4.83, 8.648, 19.16], [0.891, 10.461, 19.384], [2.086, 5.025, 18.965], [7.725, 1.67, 24.37], [10.385, 10.423, 23.267], [3.768, 3.416, 24.749], [6.09, 10.236, 19.196], [8.815, 1.765, 20.734], [6.248, 5.172, 22.979], [6.578, 3.424, 24.795], [1.326, 6.918, 24.795], [4.867, 6.896, 21.179], [9.018, 3.422, 24.735], [0.758, 6.729, 19.441], [3.72, 5.167, 22.793], [4.023, 1.458, 17.345], [1.002, 1.672, 22.984], [6.58, 6.922, 24.793], [10.358, 8.648, 19.205], [10.243, 2.876, 16.36], [9.124, 2.384, 16.665], [7.002, 1.999, 10.829], [0.106, 9.356, 15.99], [3.499, 8.022, 16.696], [4.615, 5.672, 18.922], [0.564, 3.403, 17.159], [4.761, 3.459, 21.14], [7.395, 8.566, 19.015], [2.455, 9.833, 12.605], [7.761, 0.813, 15.513], [2.255, 1.207, 16.088], [2.726, 0.252, 11.955], [1.64, 7.304, 17.628], [2.522, 8.276, 17.413], [9.763, 0.19, 10.533], [3.183, 5.301, 16.886], [2.963, 1.442, 15.054], [5.687, 0.319, 12.322], [2.972, 1.159, 11.276], [2.124, 4.55, 14.881], [4.873, 1.435, 19.189], [10.173, 1.599, 19.185]]}, "structure_after_r2SCAN": {"cell_angstrom": [10.5, 10.5, 30.0], "elements": "O O Si O Si O Si O O O O Si O Si O O Si O O O O O O Si O O O O Si O O O Si Si Si O O Si O O Si O Si O O Si Si O O Si O Si Si O Si Si O O O O O O O O O O O Si O O Si Si O O Hf Hf O O O Hf Hf O O O O Hf Hf O Hf O Hf Hf O O O O O O O Hf Hf O O O O O O O O O Hf Hf O O O Hf Hf O O Hf O Hf O O O O Hf O Hf Hf O Hf Hf O O O O O Hf O Hf O O O C O O C O O O O O O La O C O C C La C O O O O O", "tags": "00001100111011010101000000110000100001011011001110101111010001100100101011122122111212212221211121221111211112211212122221222111222112221212122111111111111111111111111", "positions_angstrom": [[2.664, 7.051, 7.416], [5.564, 3.476, 7.888], [6.219, 0.589, 6.918], [2.446, 10.055, 8.828], [4.518, 4.072, 11.653], [6.824, 9.966, 10.061], [6.163, 3.412, 6.387], [1.375, 8.033, 5.384], [9.377, 0.002, 11.706], [6.678, 6.652, 9.962], [10.162, 7.937, 12.058], [8.824, 4.387, 7.205], [5.148, 5.578, 11.788], [6.386, 1.81, 12.381], [7.292, 1.156, 8.03], [0.647, 5.554, 11.146], [5.41, 6.345, 5.894], [4.045, 7.01, 9.792], [6.736, 7.254, 5.584], [7.656, 8.723, 12.211], [0.376, 8.959, 7.635], [8.032, 5.595, 7.885], [9.531, 3.603, 8.446], [0.558, 3.048, 8.468], [3.46, 4.846, 8.466], [6.916, 9.828, 6.183], [4.291, 0.72, 14.749], [7.443, 1.821, 13.547], [0.179, 8.973, 6.037], [4.008, 6.889, 5.2], [3.392, 2.081, 8.488], [5.607, 4.732, 5.57], [1.354, 4.092, 11.35], [7.649, 8.38, 6.375], [3.836, 6.4, 8.343], [9.908, 4.815, 6.065], [5.872, 1.86, 5.921], [9.162, 9.059, 12.691], [5.21, 6.528, 7.492], [1.2, 7.794, 9.87], [1.524, 3.067, 14.099], [7.77, 8.082, 7.986], [5.31, 6.854, 10.813], [9.269, 6.889, 9.826], [9.162, 8.438, 5.738], [3.307, 0.58, 7.865], [7.918, 6.798, 8.956], [5.26, 2.993, 12.599], [0.796, 3.313, 12.633], [0.934, 4.253, 5.959], [2.923, 4.294, 11.658], [4.21, 3.451, 8.752], [7.407, 0.921, 9.649], [5.279, 8.285, 11.545], [1.142, 9.156, 9.027], [6.369, 9.464, 11.572], [0.987, 2.714, 5.338], [4.815, 3.457, 10.207], [1.383, 4.032, 7.489], [1.86, 5.415, 5.326], [4.829, 0.07, 7.614], [1.094, 3.182, 9.989], [9.107, 0.784, 9.647], [2.594, 0.757, 6.41], [7.766, 3.491, 6.406], [9.213, 9.56, 14.159], [0.278, 0.039, 5.53], [2.464, 6.873, 5.796], [1.19, 8.574, 15.05], [0.528, 1.597, 7.719], [0.071, 7.008, 10.78], [1.073, 1.298, 6.189], [7.916, 5.036, 18.68], [10.574, 6.48, 20.793], [9.022, 4.622, 20.276], [2.949, 8.168, 24.079], [1.478, 8.171, 22.685], [10.627, 9.87, 20.814], [9.449, 8.179, 22.478], [2.951, 1.166, 24.078], [9.257, 8.173, 20.305], [4.542, 2.743, 16.698], [8.049, 6.496, 20.754], [1.803, 9.92, 24.499], [0.166, 2.559, 14.927], [2.95, 4.664, 24.076], [10.866, 2.918, 22.963], [6.376, -0.054, 16.906], [8.203, 4.67, 24.063], [4.248, 6.417, 24.448], [5.613, 6.419, 22.973], [4.053, 1.281, 20.393], [4.247, 9.917, 24.454], [10.508, 9.884, 16.564], [2.78, 9.04, 17.592], [2.724, 1.176, 18.575], [9.45, 1.169, 22.481], [0.391, 10.14, 10.159], [1.482, 4.667, 22.68], [5.611, 9.918, 22.975], [4.095, 4.614, 20.261], [2.483, 1.705, 13.811], [5.424, 9.851, 20.832], [2.789, 2.89, 20.507], [4.195, 8.172, 22.493], [8.138, 2.821, 20.298], [2.835, 6.58, 20.268], [2.842, 9.79, 20.361], [8.131, -0.35, 20.068], [6.725, 8.17, 22.679], [5.614, 2.918, 22.972], [1.314, 2.896, 19.124], [10.66, 2.893, 20.836], [6.727, 1.167, 22.686], [10.586, 4.619, 18.944], [10.868, 6.419, 22.961], [4.094, 8.173, 20.465], [9.5, 6.422, 24.431], [7.057, 9.916, 24.497], [8.202, 8.17, 24.064], [9.453, 4.671, 22.478], [6.697, 6.431, 19.215], [1.803, 2.919, 24.499], [9.498, 9.921, 24.441], [4.199, 1.165, 22.492], [5.274, 8.147, 18.842], [1.336, 9.979, 19.082], [2.574, 4.552, 18.676], [8.205, 1.168, 24.068], [10.865, 9.921, 22.966], [4.247, 2.914, 24.448], [6.508, 9.747, 18.921], [9.267, 1.28, 20.446], [6.727, 4.67, 22.678], [7.058, 2.922, 24.494], [1.805, 6.416, 24.494], [5.344, 6.389, 20.87], [9.498, 2.92, 24.434], [1.241, 6.265, 19.131], [4.199, 4.665, 22.492], [4.302, 0.938, 17.068], [1.481, 1.17, 22.684], [7.059, 6.42, 24.492], [10.821, 8.168, 18.882], [10.503, 2.59, 16.262], [9.379, 2.198, 16.667], [7.028, 1.969, 10.805], [0.594, 9.23, 15.784], [3.947, 7.623, 16.278], [5.104, 5.181, 18.611], [0.957, 2.994, 16.963], [5.235, 2.955, 20.816], [7.853, 8.09, 18.724], [2.56, 9.645, 12.384], [7.988, 0.688, 15.462], [2.415, 0.84, 15.874], [2.895, 0.088, 11.798], [2.172, 6.885, 17.341], [3.004, 7.875, 17.041], [9.774, 0.13, 10.517], [3.722, 4.884, 16.645], [3.082, 1.057, 14.819], [5.779, 0.266, 12.299], [3.209, 1.008, 11.16], [2.374, 4.223, 14.722], [5.269, 0.919, 18.86], [10.645, 1.129, 18.917]]}, "run_times": ["melt and quench of 2 cells with the learned potential PET-MAD, 64 runs (167 atoms): 2,798 to 6,594 s each on 4 vCPUs (AMD EPYC, Intel Xeon).", "r²SCAN relaxation, 121 runs (167 atoms): 194 to 1,022 s each on 16 vCPUs (AMD EPYC, Intel Xeon).", "HSE06 single point, 4 runs (167 atoms): 457 to 934 s each on 16 vCPUs (AMD EPYC, Intel Xeon)."]}